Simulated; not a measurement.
{"conductor": "Al3Sc (L12)", "boundary": "Σ5 (210)[001] symmetric tilt boundary", "disorientation_deg": 36.9, "guest": "Ag in place of Al", "series": ["The resistance that guests add to the Σ5 (210)[001] symmetric tilt boundary of Al3Sc (L12)", "The resistance that Ag adds to conductors' grain boundaries"], "method": "Landauer transmission at zero bias between two semi-infinite perfect crystals, from plane-wave PAW DFT in our DFT code, in r²SCAN, PBEsol and LAK (the meta-GGA of Lebeda, Aschebrock and Kümmel), all on one structure. The junction's potential comes from a slab of 106 atoms, with about 15 Å or more of each crystal, k-points that span 38 Å or more, a Gaussian smearing of 0.1 eV and no search for lower electronic states. Each crystal's potential comes from a bulk run of its own. The plane waves fade out smoothly around 420 eV in r²SCAN, 330 eV in PBEsol and 570 eV in LAK. The conductance per area, G, is averaged over the electrons' energies at 300 K, with the atoms at rest, and is summed over 951 inequivalent k-points in r²SCAN, which the program refined. With G₁ and G₂ the perfect crystals' ballistic conductances, the specific resistance is 1/G − (1/G₁ + 1/G₂)/2, a formula that takes the arriving electrons' directions to be randomised. 1 fΩ m² is 10⁻¹⁵ Ω m². Those sizes and methods are of the cell with 2.68 guests per nm². The clean boundary has the same cutoffs, in its own repeat.", "structure_found_by": "The clean boundary is flat, ordered and at 0 K. 1,721 trials on interatomic potentials, ranked by the learned potential PET-MAD, proposed its forms, at the crystal's own composition. r²SCAN relaxed the best in a periodic bicrystal, whose boundaries are about 13 Å apart, and this is the lowest that ended soundly, or the simplest that ties with it. It was then set between two perfect crystals at r²SCAN's lattice, which were held at the offset of that bicrystal's grains, and r²SCAN relaxed the 20 Å between them again, in a slab with about 7 Å or more of each. At 0.89 guests per nm², a learned potential proposed the guest's sites, r²SCAN relaxed 6 of them, and the lowest sound one was taken. Each denser cell starts from that site in a smaller repeat, with no new search, so it needn't be the lowest form at its coverage, and whether it would form wasn't calculated. Every cell was relaxed as a bicrystal with guests at one of its two boundaries, whose grains could part and slide, and then between perfect crystals as the clean one was. The guests are an ordered array, and not a random one. The dilute guest had no moment over 0.1 μB, so no cell has spin.", "tests": "On 15 ordered grain boundaries in 11 conductors, 25 Å of each crystal in the slab changed the resistance by at most 0.5%. Relaxing a region about 10 Å thicker around each of those boundaries changed its resistance by at most 2%. As a second code, SIESTA with TBtrans repeated 200 of our smaller ordered boundaries in PBEsol, on the same structures and by the same formula. Of those, 95 had a guest, and 183 were drawn at random. It gave no result on 2 more. Our DFT code's whole resistance differed from SIESTA's by a median 1.3%, and by at most 20%. In seven null tests, in which the guest was the host's own atom in a shaken supercell, the resistance came within 1.5% of the clean boundary's, and our margin for a real change is twice that. Without the refined run, what the guests add in the main method moved by a median 0.2% of the clean boundary's resistance, and by at most 3%, in 51 cells of 19 cases. A null test at copper's coherent twin was then 3.6% off, so without that run the margin is 7% at a boundary that reflects under a tenth.", "lab_check": "We found no usable measurement of what a known amount of an impurity adds to a boundary's resistance. On elemental metals' clean boundaries this method missed its lab check, as in earlier studies, since real polycrystals resisted up to several times as much.", "the_dilute_site": {"about": "In r²SCAN, PBEsol and RPBE, on r²SCAN's structures, scaled to each method's lattice, at a fixed length and at 0 K. A negative energy favours the boundary over the guest's lowest such site in the bulk. In 20 tests, twice the area moved such an energy by about 0.04 eV on average (3 to 6% of the mean size), and by 0.2 eV at most. The lab check above isn't of these energies.", "sort": "in place of Al", "distance_from_the_boundary's_plane_A": 0.22, "segregation_energy_eV": {"r²SCAN": -0.59, "PBEsol": -0.55, "RPBE": -0.49}}, "by_coverage": [{"guests_per_nm2": 0.89, "guests'_spacing_along_their_rows_and_between_those_A": [9.1, 12.3], "doubts": ["Some of these results are doubtful; see the notes after them."], "results": {"r²SCAN": {"specific_resistance_fOhm_m2": 1.86, "conductance_per_fOhm_m2": 0.2783, "perfect_crystal's_ballistic_conductance_per_fOhm_m2": 0.576, "percent_of_channels_reflected": 51.7, "program's_estimate_of_the_k_sum's_error_in_the_conductance_percent": 0.9}, "PBEsol": {"specific_resistance_fOhm_m2": 1.77, "conductance_per_fOhm_m2": 0.2857, "perfect_crystal's_ballistic_conductance_per_fOhm_m2": 0.579, "percent_of_channels_reflected": 50.7, "program's_estimate_of_the_k_sum's_error_in_the_conductance_percent": 0.9}, "LAK": {"specific_resistance_fOhm_m2": 1.9, "conductance_per_fOhm_m2": 0.2751, "perfect_crystal's_ballistic_conductance_per_fOhm_m2": 0.575, "percent_of_channels_reflected": 52.1, "program's_estimate_of_the_k_sum's_error_in_the_conductance_percent": 0.9}}, "clean_boundary's_specific_resistance_fOhm_m2": {"r²SCAN": 1.54, "PBEsol": 1.48, "LAK": 1.56}, "added_resistance_fOhm_m2": {"r²SCAN": 0.32, "PBEsol": 0.29, "LAK": 0.33}, "added_as_percent_of_the_clean": {"r²SCAN": 21, "PBEsol": 20, "LAK": 21}, "agreement": "All 3 methods with a value have it raise the resistance, by 20% to 21%.", "in_r²SCAN": {"guest's_neighbours_within_1.25_times_its_shortest_bonds_A": {"Al": [2.53, 2.55, 2.63, 2.74, 2.74, 2.78], "Sc": [3.13, 3.13]}, "widening_over_the_clean_boundary_A": -0.02, "grains'_slide_from_the_start_A": 0.0, "largest_change_in_a_distance_under_3.5_A_from_the_start_A": 0.02, "guest's_Bader_charge_e": "left out, as the program doubted its basins"}, "notes_on_the_results": {"doubts": ["In r²SCAN and PBEsol and LAK this cell or the clean one lacks the second, refined self-consistent run, so their difference is less sure."]}}, {"guests_per_nm2": 2.68, "guests'_spacing_along_their_rows_and_between_those_A": [4.1, 9.1], "doubts": ["Some of these results are doubtful; see the notes after them."], "results": {"r²SCAN": {"specific_resistance_fOhm_m2": 2.3, "conductance_per_fOhm_m2": 0.2476, "perfect_crystal's_ballistic_conductance_per_fOhm_m2": 0.576, "percent_of_channels_reflected": 57.0, "program's_estimate_of_the_k_sum's_error_in_the_conductance_percent": 0.7}, "PBEsol": {"specific_resistance_fOhm_m2": 2.24, "conductance_per_fOhm_m2": 0.2521, "perfect_crystal's_ballistic_conductance_per_fOhm_m2": 0.579, "percent_of_channels_reflected": 56.4, "program's_estimate_of_the_k_sum's_error_in_the_conductance_percent": 0.6}, "LAK": {"specific_resistance_fOhm_m2": 2.35, "conductance_per_fOhm_m2": 0.2443, "perfect_crystal's_ballistic_conductance_per_fOhm_m2": 0.574, "percent_of_channels_reflected": 57.5, "program's_estimate_of_the_k_sum's_error_in_the_conductance_percent": 0.6}}, "clean_boundary's_specific_resistance_fOhm_m2": {"r²SCAN": 1.54, "PBEsol": 1.48, "LAK": 1.56}, "added_resistance_fOhm_m2": {"r²SCAN": 0.77, "PBEsol": 0.76, "LAK": 0.79}, "added_as_percent_of_the_clean": {"r²SCAN": 50, "PBEsol": 51, "LAK": 51}, "agreement": "All 3 methods with a value have it raise the resistance, by 50% to 51%.", "in_r²SCAN": {"guest's_neighbours_within_1.25_times_its_shortest_bonds_A": {"Al": [2.52, 2.54, 2.63, 2.73, 2.73, 2.77], "Sc": [3.14, 3.14]}, "widening_over_the_clean_boundary_A": -0.07, "grains'_slide_from_the_start_A": 0.01, "largest_change_in_a_distance_under_3.5_A_from_the_start_A": 0.07, "guest's_Bader_charge_e": "left out, as the program doubted its basins"}, "notes_on_the_results": {"doubts": ["In r²SCAN and PBEsol and LAK this cell or the clean one lacks the second, refined self-consistent run, so their difference is less sure."]}}], "the_boundary": {"about": "In r²SCAN, for the clean boundary in the periodic bicrystal. A bond joins unlike atoms within 3.61 Å. An atom is disturbed if its neighbours lie, as a root mean square, over a tenth of the shortest bond from their places in either grain.", "lattice_constants_A": [4.087, 4.087, 4.087], "energy_J_m2": 0.9, "excess_volume_A3_per_A2": 0.41, "repeat's_area_A2": 37.3, "the_boundary's_plane_is": "a glide plane", "disturbed_atoms_per_nm2": 26.8, "net_bonds_missing_per_nm2": 0.0, "shortest_distances_A": {"bicrystal": {"Al–Al": 2.56, "Al–Sc": 2.85, "Sc–Sc": 4.0}, "bulk": {"Al–Al": 2.89, "Al–Sc": 2.89, "Sc–Sc": 4.09}}}, "structure_at_2.68_guests_per_nm2": {"guest's_place_among_the_atoms_between_counted_from_0": 20, "repeat_in_the_plane_A": [[4.0866, 0.0, 0.0], [0.0, 9.1379, 0.0]], "lower_crystal": {"fills_the_heights_below_A": 3.402, "vectors_A": [[4.0866, 0.0, 0.0], [0.0, 9.1379, 0.0], [0.0, -3.6552, 1.8276]], "atoms_A": [["Sc", 0.0, 1.372, 4.773], ["Al", 2.043, -0.456, 5.687], ["Al", 2.043, 2.286, 6.601], ["Al", 0.0, 0.458, 7.515]]}, "atoms_between_A": [["Al", 0.0, 7.765, 3.862], ["Al", 2.043, 3.202, 3.875], ["Al", 2.043, 5.936, 4.78], ["Sc", 0.0, 1.374, 4.776], ["Al", 0.0, 4.113, 5.705], ["Al", 2.043, 8.68, 5.675], ["Sc", 0.0, 6.846, 6.607], ["Al", 2.043, 2.3, 6.61], ["Al", 0.0, 0.466, 7.522], ["Al", 2.043, 5.027, 7.547], ["Al", 2.043, 7.805, 8.389], ["Sc", 0.0, 3.197, 8.456], ["Al", 2.043, 1.392, 9.333], ["Al", 0.0, 5.918, 9.371], ["Sc", 0.0, 8.7, 10.261], ["Al", 2.043, 4.111, 10.389], ["Al", 2.043, 6.802, 10.894], ["Al", 0.0, 2.347, 11.313], ["Al", 2.043, 0.664, 11.958], ["Sc", 0.0, 5.4, 12.33], ["Ag", 2.043, 3.095, 12.963], ["Al", 2.043, 7.634, 13.335], ["Sc", 0.0, 0.591, 14.054], ["Al", 2.043, 5.164, 14.397], ["Al", 0.0, 6.868, 15.067], ["Al", 2.043, 2.205, 15.346], ["Al", 2.043, 8.68, 16.005], ["Sc", 0.0, 4.111, 16.067], ["Al", 0.0, 1.354, 16.945], ["Al", 2.043, 5.942, 16.997], ["Sc", 0.0, 7.764, 17.87], ["Al", 2.043, 3.199, 17.91], ["Al", 2.043, 0.458, 18.784], ["Al", 0.0, 5.025, 18.803], ["Sc", 0.0, 2.278, 19.717], ["Al", 2.043, 6.867, 19.723], ["Al", 0.0, 8.682, 20.622], ["Al", 2.043, 4.105, 20.649], ["Al", 2.043, 1.365, 21.546], ["Sc", 0.0, 5.937, 21.545], ["Al", 0.0, 3.192, 22.464], ["Al", 2.043, 7.766, 22.45]], "upper_crystal": {"fills_the_heights_above_A": 22.922, "vectors_A": [[-4.0866, 0.0, 0.0], [0.0, -9.1379, 0.0], [0.0, 3.6552, 1.8276]], "atoms_A": [["Sc", 4.087, 7.764, 17.897], ["Al", 2.043, 9.591, 18.81], ["Al", 2.043, 6.85, 19.724], ["Al", 4.087, 8.678, 20.638]]}}, "run_times": ["r²SCAN relaxation between two leads, in our DFT code (74 atoms): 8 s on one H200.", "r²SCAN relaxation of a bicrystal and its third vector, in our DFT code (168 atoms): 123 s on 32 vCPUs (Intel Xeon).", "r²SCAN relaxation of a bicrystal and its third vector, in our DFT code (168 atoms): 9 s on one H200.", "r²SCAN relaxation between two leads, in our DFT code, 2 runs (74 to 222 atoms): 33 to 149 s each on 32 vCPUs (AMD EPYC).", "r²SCAN transmission in our DFT code, 2 runs (106 to 318 atoms): 89 to 396 s each on one H100.", "PBEsol transmission in our DFT code, 3 runs (106 to 318 atoms): 48 to 296 s each on one H100.", "LAK transmission in our DFT code, 2 runs (106 to 318 atoms): 113 to 537 s each on one H100.", "r²SCAN transmission in our DFT code (106 atoms): 839 s on 32 vCPUs (Intel Xeon).", "LAK transmission in our DFT code (106 atoms): 768 s on 32 vCPUs (AMD EPYC).", "r²SCAN relaxation of a bicrystal and its third vector, in our DFT code, 2 runs (56 atoms): 24 to 82 s each on 16 vCPUs (AMD EPYC, Intel Xeon Platinum 8488C)."]}